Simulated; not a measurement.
{"formula": "LiCa7Ge3H3", "space_group": "Pnma", "property": "point defect", "of": {"defect": "interstitial Ca"}, "method": {"name": "r²SCAN supercell at one k-point, searched from several starting structures in PBEsol, corrected for its size, and set against HSE06's band edges", "program": "VASP 6.6.1, with our DFT code for the band edges and the permittivity, and pydefect 0.10.1 for the correction"}, "notes": ["Charges from +2 to 0 were calculated, in a supercell of 112 atoms whose images lie 13.1 Å apart. There, at one mean-value k-point, away from Γ, VASP relaxed seven defect structures with PBEsol, and then, with r²SCAN, the best at each charge that the defect held. A relaxation stops, often at its first step in the second functional, once it is predicted to gain under 4 meV more in the first or 8 meV in the second, and that gain is counted. One that runs out of steps may have up to 50 meV left. The size correction (after Kumagai and Oba) uses a static permittivity of 21 to 31 by axis.", "H₂ is taken as no richer than at 1000 K and 1 bar, and all else is at 0 K.", "Only its likeliest places were calculated, so a lower one may have been missed. Only the nearest neighbours are listed, so longer bonds may be left out."], "caution": "Some of these results are doubtful; see the notes after them.", "structure": {"cell": {"a": 9.822, "b": 13.714, "c": 8.727}, "sites": [["Li", "4c", 0.135, 0.25, 0.2443], ["Ca", "4c", 0.3838, 0.25, 0.8047], ["Ca", "8d", 0.0892, 0.1101, 0.945], ["Ca", "8d", 0.1135, 0.6105, 0.6698], ["Ca", "8d", 0.1847, 0.119, 0.5457], ["Ge", "4c", 0.3929, 0.25, 0.4235], ["Ge", "8d", 0.1317, 0.5251, 0.2875], ["H", "4c", 0.0234, 0.25, 0.4597], ["H", "4c", 0.1334, 0.25, 0.748], ["H", "4c", 0.2479, 0.25, 0.0408]], "relaxed_in": "r²SCAN", "starting_structure": "a calculated one from the Materials Project"}, "values": {"host_band_gap_eV": 1.24, "stable_charges": [2, 1, 0], "further_charges_may_be_stable": true, "transition_levels": [{"charges": "+2/+1", "above_valence_band_eV": 1.19, "below_conduction_band_eV": 0.05, "kind": "shallow donor"}, {"charges": "+1/0", "above_valence_band_eV": 1.23, "below_conduction_band_eV": 0.01, "kind": "shallow donor"}], "formation_energy_with_fermi_level_at_valence_band_top_eV": {"+2": 1.2, "+1": 2.39, "0": 3.62}, "formation_energy_with_fermi_level_in_mid_gap_eV": 2.44, "growth_for_these_energies": {"favours_the_defect": "most", "chemical_potentials_from_elements_at_0_K_eV": {"Ca": -0.03}, "in_equilibrium_with": ["solid Ca₂Ge from the Materials Project", "solid CaH₂ from the Materials Project", "solid Li₂Ca from the Materials Project"]}, "opposite_growth": {"chemical_potentials_from_elements_at_0_K_eV": {"Ca": -0.61}, "in_equilibrium_with": ["H₂ gas at 1000 K and 1 bar", "solid Li₂CaGe from OQMD", "solid Ca₅Ge₃H from the Materials Project"], "adds_to_formation_energy_eV": 0.58}}, "ground_state": {"method": "r²SCAN", "program": "our DFT code", "energy_above_hull_meV_per_atom": 0, "magnetic_order": "none"}, "notes_on_the_results": {"notes": ["Aligned by the mean electrostatic potential, HSE06's valence-band top lies 0.16 eV below r²SCAN's, and its conduction-band bottom 0.10 eV above r²SCAN's, whose gap is 0.99 eV with the supercell's settings. Unless it is said below, a deep level stays put while those edges move, so its depth changes by that edge's shift.", "The level (+2/+1) is shallow: no deeper state of its electron was found by a search that began in PBEsol, and a hydrogen-like model with a calculated band mass of 0.55 free-electron masses binds it by roughly 0.047 eV. The level (+1/0) is shallow: no deeper state of its electron was found by a search that began in PBEsol, and a hydrogen-like model with a calculated band mass of 0.55 free-electron masses binds it by roughly 0.012 eV.", "At a charge of +2, it has 4 Ge at 2.78 to 3.07 Å and 4 Ca at 2.80 to 2.94 Å.", "From its element at 0 K, whatever else that would form, it costs 0.03 eV less.", "No run was made at a negative charge, since the search stops where PBEsol shows no level of the defect's own for more electrons, so such a state isn't ruled out.", "The remaining notes are on the crystal's structure and ground state.", "At its size, the gap in r²SCAN is typically 20 to 40% too narrow, by our tests, and can be under half the real one."], "on_the_method": {"known_error": "This sort of defect wasn't checked systematically, but donors' levels deeper than 0.1 eV were 0.4 eV from measured ones on average, and anion vacancies' 0.6 eV; formation energies were 0.5 eV off for Schottky and Frenkel pairs, nearly all in halides, and a like calculation of neutral oxygen vacancies was 0.8 eV off."}}, "run_times": {"this_property": ["Our DFT code, r²SCAN single point (56 atoms, 8 k-points): 48 s on 4 vCPUs (Intel Xeon).", "Our DFT code, HSE06 single point with band energies (56 atoms, 4 k-points, bands at 1 k-point): 3.8 min on 32 vCPUs (Intel Xeon).", "Our DFT code, r²SCAN single point with band energies (56 atoms, 24 k-points, bands at 4 k-points): 18 s on 16 vCPUs (AMD EPYC).", "Our DFT code, r²SCAN DFPT Γ-point phonons, permittivity and Born charges with their ground state (56 atoms, 24 k-points, further k-points of its own for the field's response): 9.5 min on 16 vCPUs (AMD EPYC).", "pydefect, finite-size charge corrections, 7 runs: 2 s each on 4 vCPUs, summing to 14 s.", "Its runs, timed or not, include those on the perfect crystal, and any on an element, but not those behind its hull of competing phases."]}}